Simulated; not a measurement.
{"formula": "PdO2", "space_group": "P-3m1", "property": "relaxed structure and formation energy", "method": {"name": "r²SCAN+rVV10", "program": "dft", "known_error": "On layered crystals in our tests, it missed measured formation enthalpies by 0.08 eV per atom and volumes by 1.9% on average. Its competing phases and elements may have used any of our builds. Put on one zero, their energies agreed within 0.13 meV per atom in nine of ten, but about one magnetic run in fifty ended in another state."}, "notes": ["A learned potential took the relaxation's first steps, and DFT finished it. No distortion of lower symmetry was looked for, except any that an order of spins or orbitals brings, so the crystal may be unstable against one.", "The hull is built from a list of measured and predicted phases of these elements, in the same method. Most of those were relaxed by a learned potential and then loosely by DFT, which in a few left the potential's cell as it was.", "In our tests the cohesive energies of 22 transition metals missed by 0.4 eV per atom on average, and a compound carries its elements' errors in proportion.", "The formation energy is relative to fcc Pd (ferromagnetic in r²SCAN+rVV10, unlike the real metal; the moments lower that metal by about 10 meV per Pd atom) and O₂ molecules.", "In our tests on compounds of Rh, Ir, Pd, Pt or Au with oxygen or a halogen, the gap in r²SCAN+rVV10 was typically 30 to 50% narrower than HSE06's, which may itself be too wide."], "values": {"formation_energy_eV_per_atom": -0.474, "energy_above_hull_meV_per_atom": 32, "cohesive_energy_eV_per_atom": 3.85, "band_gap_eV": 1.16, "gap_is_direct": false, "least_direct_gap_eV": 1.67, "density_g_per_cm3": 6.89, "volume_Å3_per_atom": 11.12, "magnetic_order": "none", "dimensions_of_bonding": 2, "is_polar": false, "nearest_neighbours_Å": {"Pd–O": 2.01}, "neighbours": {"Pd": "6 O at 2.01 Å [PdO₆ octahedron, angles 81 to 99°]", "O": "3 Pd at 2.01 Å"}, "shortest_distances_of_other_pairs_Å": {"Pd–Pd": 3.05}, "lowest_mixture_of_other_formulas": [{"formula": "Pd2O3", "space_group": "Cmmm", "share_of_atoms": 0.833, "formation_energy_eV_per_atom": -0.553, "structure_is_from": "OQMD"}, {"formula": "O2", "space_group": "C2/m", "share_of_atoms": 0.167, "formation_energy_eV_per_atom": -0.068, "structure_is_from": "the Materials Project"}], "energy_above_that_mixture_meV_per_atom": -2}, "measured": ["Measured on PdO2 (rutile, P42/mnm): density 7.44 g/cm³ (powder, pycnometric)."], "structure": {"cell": {"a": 3.05, "c": 4.14}, "sites": [["Pd", "1a", 0, 0, 0], ["O", "2d", "1/3", "2/3", 0.2338]], "relaxed_in": "r²SCAN+rVV10", "before_relaxation": {"source": "a calculated one from the Alexandria database", "space_group": "P-3m1", "cell": {"a": 3.104, "c": 4.757}, "sites": [["Pd", "1a", 0, 0, 0], ["O", "2d", "1/3", "2/3", 0.2065]]}}, "notes_on_the_results": {"notes": ["Through its 6 O, Pd shares edges with 6 Pd.", "The strongest bonds, judged by their lengths, form layers, and the shortest contact between those is O–O at 2.82 Å.", "The crystal lies 32 meV per atom above another structure of this formula, one built by analogy with a form of PtO₂, in space group Pnnm. That structure has a formation energy of −0.506 eV per atom and 10.3 Å³ per atom, and is listed with 6 atoms in its primitive cell. On its own mesh of k-points, that structure's gap is 0.5 eV in r²SCAN+rVV10 (a full calculation, which looks between those k-points, may find it up to 1 eV narrower, or closed).", "No moments survive from a start with parallel spins.", "The band gap is indirect, from a point near k = (0.03, 0.11, 0.44) to a point near k = (0, 0.33, 0.32). The least direct gap lies at a point near k = (0, 0.28, 0.3). Here k is in the reciprocal axes of the conventional cell."]}, "run_times": {"relaxation_and_ground_state": ["The learned potential PET-MAD, first guess at the structure, which DFT may not use (3 atoms): 12 s on 4 vCPUs (AMD EPYC).", "r²SCAN+rVV10 single point (3 atoms, 288 k-points, spin-polarised): 4 s on 4 vCPUs (AMD EPYC).", "r²SCAN+rVV10 relaxation, 2 runs (3 atoms): 7 s (288 k-points, 9 steps) and 9 s (1,152 k-points, 6 steps) on 4 vCPUs (AMD EPYC).", "r²SCAN+rVV10 single point with band energies, 3 runs (3 atoms, 288 k-points): from 3 s (bands at 19 k-points) to 4 s (bands at 61 k-points) on 4 vCPUs (AMD EPYC), summing to 11 s.", "Together these used 2.9 vCPU-minutes."]}}